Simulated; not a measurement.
{"formula": "Ca2Ni3O8", "space_group": "C2/m", "property": "Seebeck coefficient against doping and temperature", "of": {"carriers": "holes"}, "method": {"name": "Boltzmann equation at a constant relaxation time, on HSE06's bands with spin–orbit coupling", "program": "The DFT code and BoltzTraP2 26.3.1", "known_error": "In our only tests with gaps over 1 eV in r²SCAN, on three oxides and TiCoSb, whose gaps reach 2.2 eV, it fell short of all 14 measured coefficients, typically by a third. Our tests had bands that were fitted to HSE06's levels at fewer k-points."}, "notes": ["Each mass is that of one parabolic band with as many holes and the same conductivity or Seebeck coefficient.", "While one sign of carrier conducts, the coefficient depends on how the relaxation time changes with energy, and not on its length. The second set of values has scattering in proportion to the density of states, which in doped crystals missed measurements by more, nearly always falling short, and sometimes had the wrong sign.", "Doping only moves the Fermi level in the static crystal's bands, which is crude at 10²¹ per cm³. Phonon drag and polarons are left out, and whether the crystal can be so doped or so heated isn't calculated.", "The remaining notes are on the crystal's structure and ground state.", "In a compound of low-spin Fe, Co or Ni without moments, the gap in r²SCAN+U can be too wide as well as too narrow."], "caution": "Some of these results are doubtful; see the notes after them.", "values": {"net_doping_per_cm3": [1e+18, 1e+19, 1e+20, 1e+21], "seebeck_coefficient_microvolt_per_K": {"300 K": [679, 481, 284, 95], "600 K": [759, 561, 363, 173], "900 K": [817, 618, 420, 228]}, "seebeck_coefficient_with_scattering_by_density_of_states_microvolt_per_K": {"300 K": [639, 441, 248, 67], "600 K": [715, 516, 319, 124], "900 K": [768, 569, 371, 176]}, "seebeck_coefficient_by_axis_microvolt_per_K": {"best conducting": {"300 K": [680, 482, 285, 99], "600 K": [761, 563, 365, 176], "900 K": [816, 618, 420, 227]}, "second": {"300 K": [679, 481, 284, 90], "600 K": [751, 553, 355, 164], "900 K": [809, 611, 413, 221]}, "third": {"300 K": [654, 457, 266, 142], "600 K": [835, 637, 442, 268], "900 K": [895, 697, 499, 305]}}, "conductivity_over_relaxation_time_1e18_per_ohm_m_s": {"300 K": [0.0096, 0.096, 0.95, 8.2], "600 K": [0.0064, 0.064, 0.63, 5.4], "900 K": [0.0042, 0.042, 0.42, 3.8]}, "conductivity_over_relaxation_time_by_axis_1e18_per_ohm_m_s": {"best conducting": {"300 K": [0.014, 0.14, 1.4, 12], "600 K": [0.0097, 0.097, 0.96, 8.3], "900 K": [0.0065, 0.065, 0.64, 5.8]}, "second": {"300 K": [0.014, 0.14, 1.4, 12], "600 K": [0.0088, 0.088, 0.87, 7.3], "900 K": [0.0056, 0.056, 0.56, 5.0]}, "third": {"300 K": [0.0007, 0.0069, 0.065, 0.48], "600 K": [0.00059, 0.0058, 0.058, 0.57], "900 K": [0.00057, 0.0057, 0.057, 0.57]}}, "fermi_level_below_the_valence_band_top_eV": {"300 K": [-0.14, -0.08, -0.02, 0.07], "600 K": [-0.35, -0.23, -0.11, 0.02], "900 K": [-0.59, -0.41, -0.23, -0.04]}, "conductivity_mass_in_electron_masses": {"300 K": [2.9, 2.9, 3.0, 3.4], "600 K": [4.4, 4.4, 4.5, 5.2], "900 K": [6.6, 6.6, 6.7, 7.4]}, "seebeck_mass_in_electron_masses": {"300 K": [4.2, 4.2, 4.2, 3.4], "600 K": [3.9, 3.9, 3.9, 3.8], "900 K": [4.1, 4.1, 4.1, 4.1]}, "highest_power_factor_over_relaxation_time_1e10_W_per_m_K2_s": {"300 K": 10, "600 K": 16, "900 K": 20}, "doping_at_that_power_factor_per_cm3": {"300 K": 4e+20, "600 K": 9e+20, "900 K": 1e+21}, "seebeck_coefficient_at_that_power_factor_microvolt_per_K": {"300 K": 172, "600 K": 182, "900 K": 228}, "gap_of_these_bands_eV": 2.47}, "structure": {"cell": {"a": 10.895, "b": 5.728, "c": 4.875, "beta": 109.3}, "sites": [["Ca", "4i", 0.2767, 0, 0.8336], ["Ni", "2a", 0, 0, 0], ["Ni", "4h", 0, 0.2528, 0.5], ["O", "4i", 0.0944, 0, 0.3994], ["O", "4i", 0.3989, 0, 0.5386], ["O", "8j", 0.0987, 0.2231, 0.8891]], "relaxed_in": "r²SCAN+U (U = 2.4 eV on Ni)", "starting_structure": "a calculated one from the Materials Project"}, "ground_state": {"method": "r²SCAN+U", "program": "dft", "energy_above_hull_meV_per_atom": 29, "magnetic_order": "none"}, "notes_on_the_results": {"notes": ["HSE06's levels were calculated at every k-point. A rough fit to them, from r²SCAN's bands, served only to choose the first of those k-points.", "The bands have a gap of 2.47 eV, against a gap of 1.04 eV in r²SCAN with spin–orbit coupling.", "Within 0.3 eV of their top, the valence bands have maxima at the zone-boundary point k = (1, 0, −0.5) (one valley) and at the zone-boundary point k = (1, 0, 0) (one valley, 0.20 eV lower). Here k is in the reciprocal axes of the conventional cell. Valleys with a barrier of under 15 meV between them count as one. Where two bands cross, the interpolation can make the crossing look like a valley.", "The sums count the calculated bands' states within 1.2 eV of the band edges, with BoltzTraP2's limit on the Fermi function's argument (fd._FD_XMAX) set to 60. For the second set, our script finds the mean squared velocity at each energy in bins of 0.005 meV, on up to eight randomly shifted k-meshes.", "BoltzTraP2 interpolated the bands from 310 k-points that symmetry leaves distinct, and misses further points near the edges by about 1 meV. As a check, the sums were repeated with those further points in the interpolation, with other random shifts. That changes the given tables of Seebeck coefficients and conductivities by 1% or less, with a coefficient's size taken as at least 86 μV/K and at most 500.", "The values without an axis are for grains of all orientations side by side. In so low a symmetry the axes are the conductivity's principal ones, which are found anew at each doping and temperature. It can conduct under 5% as well along the third as it does at best, so the coefficient there is of little use.", "The highest power factor is sought among the dopings of 10¹⁷ to 10²¹ per cm³ that give the coefficient the carriers' own sign, and leave the Fermi level within 0.5 eV of the gap. At 900 K it is still rising at one of those limits.", "The remaining notes are on the crystal's structure and ground state.", "Learned potentials relaxed some other structures of this formula and put them higher, and DFT didn't calculate them, so one may still be lower."]}, "run_times": {"this_property": ["r²SCAN single point, 2 runs (13 atoms): 7 s (72 k-points) and 12 s (300 k-points) on 4 vCPUs.", "r²SCAN single point with band energies, 3 runs (13 atoms, 72 k-points): from 18 s (bands at 48 k-points) to 39 s (bands at 116 k-points) on 4 vCPUs (Intel Xeon), summing to 76 s.", "r²SCAN+SOC single point with band energies, 5 runs (13 atoms, 72 k-points): from 6 s (bands at 12 k-points) to 25 s (bands at 115 k-points) on 16 vCPUs, summing to 89 s.", "Gaussian-process model of a hybrid's correction to the bands, 5 runs: 2 to 3 s each on 4 vCPUs (AMD EPYC), summing to 12 s.", "HSE06+SOC single point with band energies, 4 runs (13 atoms, 30 k-points, light settings): from 33 s to 62 s (both of those: bands at 12 k-points) on 16 vCPUs (AMD EPYC), summing to 3.2 min.", "HSE06+SOC single point with band energies, 4 runs (13 atoms, 30 k-points, light settings): from 1.7 min (bands at 18 k-points) to 15 min (bands at 116 k-points) on 16 vCPUs (Intel Xeon), summing to 40 min.", "BoltzTraP2, band interpolation and Boltzmann transport, 2 runs (13 atoms, 13 bands): 21 s (310 irreducible k-points) and 24 s (350 irreducible k-points) on 4 vCPUs (AMD EPYC).", "BoltzTraP2, band interpolation and search for valleys (13 atoms, 13 bands, 310 irreducible k-points): 4 s on 4 vCPUs (AMD EPYC).", "Together these used 12 vCPU-hours."]}}